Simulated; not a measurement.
{"formula": "Rb4La3YS8", "space_group": "R-3m", "property": "Bader charges", "method": {"name": "r²SCAN+rVV10, with Bader's analysis of the density", "program": "our DFT code", "known_error": "In our tests on over 100 crystals, our DFT code's and VASP's mean charges of an element differed by 0.01 e in the median, and by about 0.3 e at most, in perchlorates, where our DFT code's match a calculation with all the electrons."}, "notes": ["A Bader charge is not an oxidation state: in a salt it's usually smaller, and in an alloy it also counts how the atoms share the space.", "Our own script averages the atoms' charges, and gives any maximum of the density on a bond between two like atoms of a non-metal or metalloid to those atoms.", "The remaining notes are on the crystal's structure and ground state.", "The gap in r²SCAN+rVV10 is typically 20 to 30% too narrow, by our tests."], "values": {"mean_charges_e": {"Rb": 0.8, "La": 1.92, "Y": 2.05, "S": -1.38}, "mean_basin_volumes_Å3": {"Rb": 28.2, "La": 21.4, "Y": 15.1, "S": 35.0}}, "structure": {"cell": {"a": 8.466, "c": 22.824}, "sites": [["Rb", "3a", 0, 0, 0], ["Rb", "9e", 0.5, 0, 0], ["La", "9d", 0.5, 0, 0.5], ["Y", "3b", 0, 0, 0.5], ["S", "6c", 0, 0, 0.2342], ["S", "18h", 0.1611, 0.8389, 0.566]], "relaxed_in": "r²SCAN+rVV10", "starting_structure": "a calculated one from the Alexandria database"}, "ground_state": {"method": "r²SCAN+rVV10", "program": "our DFT code", "energy_above_hull_meV_per_atom": 8, "magnetic_order": "none"}, "run_times": {"this_property": ["Our DFT code, r²SCAN+rVV10 single point with Bader charges (16 atoms, 108 k-points): 28 s on 16 vCPUs (Intel Xeon)."]}}